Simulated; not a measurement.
{"formula": "CaMgAu4Sn2", "space_group": "R-3m", "property": "band gap", "method": {"name": "HSE06, without phonons or spin–orbit coupling", "program": "dft", "known_error": "In our tests HSE06 closed several narrow gaps, of up to 0.3 eV, and an optical one of 0.75 eV. A zero can also be false where the real crystal has a lower symmetry."}, "values": {"band_gap_eV": 0.0, "band_gap_with_spin_orbit_eV": null}, "structure": {"cell": {"a": 4.747, "c": 25.871}, "sites": [["Ca", "3a", 0, 0, 0], ["Mg", "3b", 0, 0, 0.5], ["Au", "6c", 0, 0, 0.1424], ["Au", "6c", 0, 0, 0.3928], ["Sn", "6c", 0, 0, 0.2527]], "relaxed_in": "r²SCAN", "starting_structure": "a calculated one from the Alexandria database"}, "ground_state": {"method": "r²SCAN", "program": "dft", "energy_above_hull_meV_per_atom": 57, "band_gap_eV": 0.0, "band_gap_with_spin_orbit_eV": 0.0, "magnetic_order": "none"}, "notes_on_the_results": {"notes": ["HSE06 with spin–orbit coupling wasn't run, since so plain a metal would have no gap with it either."]}, "run_times": {"this_property": ["HSE06 single point with band energies (8 atoms, 108 k-points, bands at 7 k-points): 26 s on 16 vCPUs (AMD EPYC)."]}}